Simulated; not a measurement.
{"material": "amorphous SiO₂/largely crystalline HfO₂ with an oxide layer of 50% B and 50% Bi", "family": "dipole layers between amorphous silica and largely crystalline hafnia", "design": {"dopant": "Bi", "codopant": "B", "share": 50}, "added_cations_1e14_per_cm2": {"B": 3.63, "Bi": 3.63}, "method": "Learned potentials made this structure. NEP89 quenched the two films, and PET-MAD relaxed them, and then, with every mass set to 25 u, melted the middle of the stack at 5000 K, held it at 3200 K for 4.5 ps, cooled it to 1400 K in 9 ps and then to 100 K, and relaxed it. r²SCAN at 500 eV (PAW, Γ point, dipole correction) then relaxed it for up to 12 steps, towards 0.12 eV/Å. Atoms tagged 0 stayed where the potentials put them, and those tagged 2 moved as one body. The undoped stacks' and crystalline oxides' values were calculated beforehand in the DFT code, with the same PAW files. A threshold shift is the vacuum step of a blank, which is the same stack with a layer of HfO₂, less this stack's.", "check_against_measurements": "This method missed its check: for six elements, differences between mean shifts were 0.32 V off, where 0.25 was allowed and predicting no change gives 0.44. That supports a large change's direction, and not its size. The other quantities are unchecked. No measured shift was compared for B. No measured shift was compared for Bi.", "limits": "There is no silicon channel, gate metal or fixed charge, and the layer was put at the interface by hand. The potentials have no explicit long-range electrostatics. PET-MAD's energies favour large dipoles more than r²SCAN's do, so it probably exaggerates differences between layers. The slab's free faces can set its gap. The melt's height is fixed by an assumed volume for each oxide, which the added thickness mostly repeats.", "note": "This is one small glass. Its step scatters from glass to glass by 0.6 to 1.2 V, depending on the layer, so only the mean of many is a prediction. A state's shares are as the DFT code divides it among the atoms, and another division would give other shares.", "zero_of_the_shifts": "The blank only adds HfO₂ to HfO₂, which should shift nothing, yet its vacuum step lies 0.26 ± 0.05 V from that of the stack with no layer, for an unknown cause. So the zero of these shifts is unsure by about that much, and those from the blank were mostly more negative than the measured ones.", "threshold_shift_of_all_cells_V": {"mean": -0.601, "standard_error": 0.066, "cells": 128, "mean_from_the_stack_with_no_layer": -0.336}, "r2SCAN": {"vacuum_step_hafnia_less_silica_eV": -1.901, "slab_gap_eV": 3.997, "highest_filled_state_shares": {"Si": 0.02, "O": 0.88, "Hf": 0.01, "Bi": 0.07, "B": 0.02}, "lowest_empty_state_shares": {"Si": 0.0, "O": 0.43, "Hf": 0.56, "Bi": 0.01, "B": 0.0}, "threshold_shift_V": 0.035, "largest_force_left_eV_per_angstrom": 0.076, "dopants": {"B": {"effective_coordination_number": 2.91, "oxygen_bond_angstrom": 1.364, "share_of_its_oxygens_on_Si": 0.27, "share_of_its_oxygens_on_Hf": 0.55}, "Bi": {"effective_coordination_number": 3.67, "oxygen_bond_angstrom": 2.186, "share_of_its_oxygens_on_Si": 0.6, "share_of_its_oxygens_on_Hf": 0.47}}, "Si_O_Si_bridges": 40, "oxygens_on_one_Si": 16, "O_O_bonds": 0}, "structure_from_the_learned_potentials": {"cell_angstrom": [10.5, 10.5, 29.0], "elements": "Si O O O O Si O Si O O O O O O O O Si O O O O Si Si O Si Si Si Si O O O O O O O O O Si O O O Si Si O O O Si O Si Si Si Si O O Si O O O O O O O Si Si O O Si Si O Si O O O O O O O Hf O O O O O O Hf Hf Hf Hf Hf Hf Hf O O Hf Hf Hf Hf Hf Hf Hf Hf Hf Hf O O O O O Hf O O O Hf O O Hf O O O O O O O O O O O O O Hf O O Hf O O O O O Hf O O O O O O O Bi B B O B O O O O B Bi Bi O O O Bi O O", "tags": "00000110011001011111111110001000100000011011111001110100100101001111111022111212111212111222212111111221221221112122111222122212221122221112211211111111111111111111", "positions_angstrom": [[9.438, 1.567, 7.319], [3.667, 6.087, 7.478], [10.252, 8.343, 5.698], [7.912, 2.169, 7.472], [0.241, 3.894, 8.6], [10.04, 7.687, 12.576], [8.298, 0.982, 13.183], [0.986, 3.529, 7.227], [6.335, 0.138, 7.233], [5.401, 7.978, 11.49], [3.997, 1.982, 11.263], [3.45, 8.221, 9.002], [4.907, 9.695, 5.342], [1.172, 2.153, 10.782], [9.073, 8.654, 8.198], [0.633, 5.558, 14.871], [9.494, 5.635, 14.738], [6.415, 0.996, 11.417], [10.476, 4.809, 11.078], [7.092, 9.206, 18.145], [1.074, 7.584, 13.26], [6.317, 7.04, 10.604], [6.656, 0.83, 13.016], [9.218, 6.523, 13.388], [9.79, 4.766, 9.596], [6.342, 1.71, 7.589], [2.511, 9.424, 8.412], [1.383, 8.343, 5.902], [9.424, 9.082, 13.105], [2.467, 2.821, 7.349], [5.47, 8.047, 7.282], [5.261, 2.635, 6.772], [7.948, 3.489, 12.221], [9.355, 0.16, 6.538], [1.267, 4.969, 6.553], [10.402, 2.577, 6.463], [9.43, 6.233, 8.939], [3.481, 10.419, 5.753], [10.253, 1.352, 8.713], [1.699, 10.268, 9.543], [5.406, 6.453, 9.384], [2.72, 5.62, 6.232], [8.968, 5.852, 17.643], [5.871, 3.602, 10.679], [5.69, 1.677, 9.062], [5.795, 8.759, 16.295], [1.215, 0.485, 14.93], [7.583, 8.795, 5.953], [6.082, 9.27, 6.418], [5.475, 2.027, 10.608], [1.631, 6.772, 14.565], [9.041, 7.684, 9.527], [2.229, 6.995, 5.468], [10.022, 0.254, 11.161], [9.071, 9.065, 6.609], [2.196, 9.582, 5.183], [0.234, 0.822, 13.683], [1.453, 8.596, 7.508], [3.56, 4.339, 5.565], [7.522, 7.931, 9.992], [3.37, 10.364, 7.394], [9.953, 7.762, 10.942], [4.518, 7.212, 8.291], [3.714, 2.834, 6.252], [6.359, 9.829, 13.5], [8.314, 4.078, 9.715], [9.599, 0.125, 12.726], [7.302, 4.258, 10.986], [5.687, 7.261, 14.422], [0.579, 0.887, 10.036], [5.652, 1.824, 13.802], [3.457, 1.497, 5.322], [0.258, 9.829, 21.79], [3.762, 2.055, 21.998], [8.6, 4.27, 17.752], [0.719, 8.794, 17.785], [5.468, 3.277, 20.148], [7.261, 0.583, 23.379], [4.495, 4.403, 14.474], [7.256, 9.829, 21.792], [3.815, 0.56, 17.931], [6.011, 3.749, 17.479], [2.029, 3.352, 20.219], [5.508, 6.99, 23.81], [4.419, 4.486, 16.54], [3.76, 0.581, 23.378], [7.557, 10.418, 19.752], [5.857, 7.404, 18.549], [2.054, 7.137, 18.399], [2.009, 8.42, 22.275], [9.01, 3.173, 22.294], [9.007, 4.547, 23.764], [2.01, 1.733, 23.814], [7.144, 4.261, 19.426], [5.509, 8.42, 22.274], [0.28, 9.78, 19.656], [2.198, 1.882, 17.823], [5.435, 1.865, 18.256], [3.74, 2.315, 14.084], [3.683, 4.616, 19.737], [3.779, 9.825, 19.584], [7.258, 5.839, 23.389], [3.758, 5.84, 23.389], [5.551, 0.501, 19.774], [9.008, 6.989, 23.81], [5.508, 9.794, 23.742], [8.944, 6.384, 16.108], [2.007, 4.547, 23.763], [5.51, 3.172, 22.295], [5.528, 6.44, 16.649], [7.745, 6.372, 18.604], [3.82, 8.169, 18.305], [0.258, 5.839, 23.388], [2.307, 3.213, 13.076], [3.757, 4.58, 21.809], [0.26, 0.583, 23.378], [1.823, 0.566, 19.377], [8.976, 8.903, 20.182], [10.454, 6.047, 18.349], [0.258, 4.581, 21.808], [5.509, 4.548, 23.763], [7.259, 4.582, 21.808], [1.977, 8.543, 20.074], [0.259, 2.058, 21.999], [9.012, 9.792, 23.743], [2.008, 6.989, 23.808], [3.801, 5.382, 12.355], [3.759, 7.303, 21.993], [0.258, 7.303, 21.991], [9.009, 8.418, 22.275], [3.719, 3.16, 18.332], [9.015, 3.784, 20.223], [2.011, 3.172, 22.295], [9.01, 1.732, 23.816], [7.259, 7.302, 21.992], [7.261, 2.057, 22.0], [0.457, 3.0, 18.233], [7.439, 2.073, 18.918], [0.376, 4.434, 19.705], [5.512, 1.732, 23.817], [2.01, 9.794, 23.743], [1.996, 5.859, 19.927], [5.441, 5.72, 19.516], [3.754, 9.828, 21.79], [3.179, 5.55, 17.733], [1.636, 7.54, 16.092], [9.948, 3.335, 12.689], [6.425, 9.748, 17.021], [5.702, 7.458, 15.731], [7.038, 5.808, 11.346], [3.847, 5.345, 13.658], [3.156, 6.309, 14.48], [9.076, 4.112, 14.596], [9.407, 0.569, 18.933], [2.738, 0.558, 14.436], [0.94, 8.695, 16.432], [4.686, 8.68, 13.234], [2.715, 3.718, 11.081], [3.415, 2.729, 16.035], [0.636, 9.538, 15.449], [0.989, 1.374, 16.273], [9.134, 2.163, 17.377], [6.344, 0.574, 16.879], [5.462, 8.528, 20.172]]}, "structure_after_r2SCAN": {"cell_angstrom": [10.5, 10.5, 29.0], "elements": "Si O O O O Si O Si O O O O O O O O Si O O O O Si Si O Si Si Si Si O O O O O O O O O Si O O O Si Si O O O Si O Si Si Si Si O O Si O O O O O O O Si Si O O Si Si O Si O O O O O O O Hf O O O O O O Hf Hf Hf Hf Hf Hf Hf O O Hf Hf Hf Hf Hf Hf Hf Hf Hf Hf O O O O O Hf O O O Hf O O Hf O O O O O O O O O O O O O Hf O O Hf O O O O O Hf O O O O O O O Bi B B O B O O O O B Bi Bi O O O Bi O O", "tags": "00000110011001011111111110001000100000011011111001110100100101001111111022111212111212111222212111111221221221112122111222122212221122221112211211111111111111111111", "positions_angstrom": [[9.438, 1.567, 7.319], [3.667, 6.087, 7.478], [10.252, 8.343, 5.698], [7.912, 2.169, 7.472], [0.241, 3.894, 8.6], [10.241, 7.696, 12.43], [8.512, 1.011, 13.142], [0.986, 3.529, 7.227], [6.335, 0.138, 7.233], [5.332, 8.088, 11.311], [4.174, 2.107, 11.405], [3.45, 8.221, 9.002], [4.907, 9.695, 5.342], [1.256, 2.132, 10.732], [9.073, 8.654, 8.198], [0.913, 5.544, 14.629], [9.775, 5.649, 14.545], [6.658, 1.14, 11.312], [10.659, 4.835, 11.027], [7.496, 9.264, 17.732], [1.305, 7.566, 13.014], [6.325, 7.09, 10.572], [6.881, 0.884, 12.9], [9.45, 6.478, 13.178], [9.851, 4.8, 9.602], [6.342, 1.71, 7.589], [2.511, 9.424, 8.412], [1.383, 8.343, 5.902], [9.64, 9.064, 13.06], [2.467, 2.821, 7.349], [5.47, 8.047, 7.282], [5.261, 2.635, 6.772], [8.007, 3.625, 12.319], [9.355, 0.16, 6.538], [1.267, 4.969, 6.553], [10.402, 2.577, 6.463], [9.43, 6.233, 8.939], [3.481, 10.419, 5.753], [10.253, 1.352, 8.713], [1.737, 10.268, 9.546], [5.468, 6.457, 9.337], [2.72, 5.62, 6.232], [9.318, 5.992, 17.35], [5.967, 3.684, 10.62], [5.637, 1.706, 9.05], [6.168, 8.806, 15.907], [1.541, 0.536, 14.611], [7.583, 8.795, 5.953], [6.082, 9.27, 6.418], [5.6, 2.115, 10.593], [1.908, 6.743, 14.285], [9.077, 7.699, 9.505], [2.229, 6.995, 5.468], [10.053, 0.224, 11.061], [9.071, 9.065, 6.609], [2.196, 9.582, 5.183], [0.463, 0.853, 13.453], [1.453, 8.596, 7.508], [3.56, 4.339, 5.565], [7.588, 7.953, 10.046], [3.37, 10.364, 7.394], [10.099, 7.824, 10.82], [4.518, 7.212, 8.291], [3.714, 2.834, 6.252], [6.612, 9.839, 13.234], [8.405, 4.108, 9.826], [9.76, 0.104, 12.639], [7.358, 4.35, 11.058], [5.925, 7.299, 14.062], [0.62, 0.885, 9.992], [5.877, 1.83, 13.717], [3.457, 1.497, 5.322], [0.631, 9.947, 21.368], [4.135, 2.173, 21.576], [8.946, 4.409, 17.396], [1.088, 8.877, 17.421], [5.836, 3.372, 19.74], [7.634, 0.701, 22.957], [4.822, 4.447, 14.013], [7.63, 9.946, 21.37], [4.168, 0.662, 17.49], [6.366, 3.829, 17.028], [2.399, 3.427, 19.779], [5.882, 7.107, 23.388], [4.763, 4.57, 16.1], [4.133, 0.699, 22.956], [7.937, 10.525, 19.311], [6.22, 7.496, 18.166], [2.435, 7.218, 18.04], [2.382, 8.538, 21.853], [9.383, 3.291, 21.872], [9.381, 4.665, 23.342], [2.384, 1.851, 23.392], [7.504, 4.351, 19.036], [5.883, 8.537, 21.852], [0.651, 9.909, 19.233], [2.564, 2.02, 17.441], [5.818, 1.942, 17.782], [3.952, 2.417, 13.649], [4.072, 4.698, 19.311], [4.136, 9.944, 19.15], [7.632, 5.957, 22.967], [4.132, 5.958, 22.966], [5.925, 0.598, 19.321], [9.382, 7.106, 23.388], [5.881, 9.912, 23.319], [9.279, 6.546, 15.832], [2.38, 4.665, 23.341], [5.884, 3.289, 21.873], [5.916, 6.491, 16.289], [8.107, 6.489, 18.317], [4.185, 8.275, 17.904], [0.632, 5.957, 22.966], [2.346, 3.395, 12.908], [4.13, 4.697, 21.387], [0.633, 0.701, 22.956], [2.221, 0.669, 18.995], [9.354, 9.028, 19.768], [10.809, 6.164, 18.026], [0.631, 4.699, 21.386], [5.882, 4.666, 23.341], [7.633, 4.699, 21.386], [2.349, 8.65, 19.678], [0.633, 2.176, 21.577], [9.385, 9.91, 23.32], [2.381, 7.107, 23.386], [3.901, 5.434, 11.987], [4.133, 7.421, 21.571], [0.631, 7.42, 21.569], [9.383, 8.536, 21.853], [4.118, 3.246, 17.921], [9.392, 3.85, 19.819], [2.384, 3.29, 21.872], [9.383, 1.849, 23.394], [7.632, 7.42, 21.57], [7.634, 2.175, 21.578], [0.811, 3.144, 17.783], [7.804, 2.175, 18.485], [0.747, 4.522, 19.296], [5.885, 1.85, 23.395], [2.384, 9.912, 23.321], [2.386, 5.941, 19.55], [5.808, 5.813, 19.126], [4.128, 9.946, 21.368], [3.564, 5.642, 17.35], [1.955, 7.532, 15.786], [10.054, 3.305, 12.577], [6.822, 9.795, 16.612], [6.046, 7.497, 15.364], [7.022, 5.89, 11.392], [4.085, 5.38, 13.28], [3.435, 6.288, 14.19], [9.361, 4.116, 14.558], [9.784, 0.682, 18.483], [3.03, 0.643, 14.047], [1.315, 8.728, 16.087], [4.843, 8.83, 13.112], [2.708, 3.81, 10.897], [3.654, 2.867, 15.639], [1.085, 9.545, 15.074], [1.32, 1.398, 15.959], [9.49, 2.322, 16.912], [6.744, 0.62, 16.462], [5.836, 8.638, 19.759]]}, "run_times": ["melt and quench of 2 cells with the learned potential PET-MAD, 64 runs (164 atoms): 2,165 to 8,249 s each on 4 vCPUs (AMD EPYC, Intel Xeon).", "r²SCAN relaxation, 128 runs (164 atoms): 113 to 926 s each on 16 vCPUs (AMD EPYC, Intel Xeon).", "HSE06 single point, 4 runs (164 atoms): 850 to 1,168 s each on 16 vCPUs (Intel Xeon)."]}